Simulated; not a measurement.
{"formula": "TiV2Mn3", "space_group": "P4/mmm", "property": "electric field gradients and quadrupole couplings", "method": {"name": "r²SCAN", "program": "dft", "known_error": "In our tests on 74 crystals, none a known magnet or with a U, 83 quadrupole couplings lay typically 10% from the measured ones, but small ones can be far off, and in four salts with nearly degenerate d orbitals Fe's Mössbauer splittings were mostly 1.6 to 3 times too large."}, "notes": ["The gradients are for atoms at rest. Vzz is the tensor's principal value of largest size. A coupling is the size of eQVzz/h, for the isotope's tabulated quadrupole moment Q (Stone, IAEA, INDC(NDS)-0833, 2021). A site's number counts its element's sites in the structure's order.", "The gradients are those of the magnetic state, whose order, uneven filling of the orbitals or slight distortion can give a site a gradient or an asymmetry that the structure's symmetry forbids. Where it makes a site's atoms differ, the largest is given. An NQR line leaves out the hyperfine field of that order, which would split it.", "The remaining notes are on the crystal's structure and ground state.", "r²SCAN can give a metal moments that are too large, or that the real one lacks, and can choose the wrong order.", "r²SCAN's large moments on V made several metals' volumes over 5% too large in our tests."], "caution": "Some of these results are doubtful; see the notes after them.", "values": {"sites": {"Ti": {"Vzz_1e21_V_per_m2": -0.31, "asymmetry": 0.0, "isotope": "49Ti", "quadrupole_coupling_size_MHz": 1.84, "highest_NQR_line_MHz": 0.395}, "V": {"Vzz_1e21_V_per_m2": -0.25, "asymmetry": 0.0, "Vzz_axis": "along c", "isotope": "51V", "quadrupole_coupling_size_MHz": 0.312, "highest_NQR_line_MHz": 0.067}, "Mn1": {"Vzz_1e21_V_per_m2": -0.61, "asymmetry": 0.0, "isotope": "55Mn", "quadrupole_coupling_size_MHz": 4.9, "highest_NQR_line_MHz": 1.47}, "Mn2": {"Vzz_1e21_V_per_m2": 0.6, "asymmetry": 0.0, "isotope": "55Mn", "quadrupole_coupling_size_MHz": 4.77, "highest_NQR_line_MHz": 1.43}}}, "structure": {"cell": {"a": 2.971, "c": 9.04}, "sites": [["Ti", "1a", 0, 0, 0], ["V", "2g", 0, 0, 0.3336], ["Mn", "1d", 0.5, 0.5, 0.5], ["Mn", "2h", 0.5, 0.5, 0.1772]], "relaxed_in": "r²SCAN", "starting_structure": "a calculated one from the Open Quantum Materials Database"}, "ground_state": {"method": "r²SCAN", "program": "dft", "energy_above_hull_meV_per_atom": 0, "magnetic_order": "ferrimagnetic"}, "notes_on_the_results": {"notes": ["By Löwdin's projections, V's d orbitals hold 3.94 electrons, and dxy + dx²−y² − (dxz + dyz)/2 − dz² is −0.01, with z along the axis of Vzz. These counts move charge from anions to cations, so they compare only between sites with like neighbours, and to about 0.03 electron. A positive imbalance makes Vzz more positive, but uneven p orbitals, which aren't counted, often outweigh it.", "At Ti, Mn1 and Mn2, a coarser mesh of k-points may change the gradient by up to a quarter, or by 0.04 × 10²¹ V/m² where it is small."]}, "run_times": {"this_property": ["r²SCAN single point with electric field gradients, 2 runs (6 atoms, spin-polarised): 22 s (2,250 k-points) and 45 s (4,704 k-points) on 16 vCPUs (AMD EPYC).", "r²SCAN single point (6 atoms, 1,152 k-points, spin-polarised): 64 s on 4 vCPUs (AMD EPYC).", "Together these used 22 vCPU-minutes."]}}